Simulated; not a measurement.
{"formula": "MgGa2Sn2", "space_group": "P4/mbm", "property": "electric field gradients and quadrupole couplings", "method": {"name": "r²SCAN", "program": "dft", "known_error": "In our tests on 74 crystals, 83 quadrupole couplings of various elements lay typically 10% from the measured ones, and within 25% four times in five, though small ones can be far off."}, "notes": ["The gradients are for atoms at rest. Vzz is the tensor's principal value of largest size. A coupling is the size of eQVzz/h, for the isotope's tabulated quadrupole moment Q (Stone, IAEA, INDC(NDS)-0833, 2021).", "Spin–orbit coupling is left out, which can move the gradients at and beside Sn. In our tests it moved some heavy elements' by next to nothing, and Bi's in Bi₂Se₃ by over half.", "The remaining notes are on the crystal's structure and ground state.", "r²SCAN puts grey tin, the reference for Sn, about 0.1 eV per atom too far below white tin, the metal (against the real difference in Mehl et al., arXiv:2010.07168). So a metal's formation energy can be about 0.1 eV too high for each Sn atom, as our fit to measured intermetallics also finds, with a wide scatter. That changes its energy above the hull only where elemental Sn is a competing phase."], "caution": "Some of these results are doubtful; see the notes after them.", "values": {"sites": {"Mg": {"Vzz_1e21_V_per_m2": 1.08, "asymmetry": 0.0, "isotope": "25Mg", "quadrupole_coupling_size_MHz": 5.19, "highest_NQR_line_MHz": 1.56}, "Ga": {"Vzz_1e21_V_per_m2": -3.63, "asymmetry": 0.64, "Vzz_axis": "at right angles to c (towards a neighbouring Ga)", "isotope": "69Ga", "quadrupole_coupling_size_MHz": 15.0, "highest_NQR_line_MHz": 8.0}, "Sn": {"Vzz_1e21_V_per_m2": -3.24, "asymmetry": 0.38}}}, "structure": {"cell": {"a": 7.351, "c": 4.158}, "sites": [["Mg", "2a", 0, 0, 0], ["Ga", "4g", 0.1229, 0.6229, 0], ["Sn", "4h", 0.314, 0.814, 0.5]], "relaxed_in": "r²SCAN", "starting_structure": "a calculated one from the Alexandria database"}, "ground_state": {"method": "r²SCAN", "program": "dft", "energy_above_hull_meV_per_atom": 178, "magnetic_order": "none"}, "notes_on_the_results": {"notes": ["By Löwdin's projections, Ga's p orbital along the axis of Vzz holds 0.77 electrons, and the two across it 0.76 each on average. These counts move charge from anions to cations, so they compare only between sites with like neighbours, and to about 0.03 electron. In our tests an imbalance of under 0.2 electron followed the gradient poorly.", "At Mg and Sn, a coarser mesh of k-points may change the gradient by up to a quarter, or by 0.04 × 10²¹ V/m² where it is small."]}, "run_times": {"this_property": ["r²SCAN single point with electric field gradients (10 atoms, 1,782 k-points): 22 s on 16 vCPUs (Intel Xeon).", "r²SCAN single point with electric field gradients (10 atoms, 792 k-points): 52 s on 4 vCPUs (Intel Xeon).", "r²SCAN single point (10 atoms, 384 k-points): 43 s on 4 vCPUs (Intel Xeon).", "Together these used 12 vCPU-minutes."]}}